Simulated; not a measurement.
{"formula": "W2Ru5Ir", "space_group": "Amm2", "property": "relaxed structure and formation energy", "method": {"name": "r²SCAN", "program": "dft", "known_error": "On alloys and other crystals with few anions or none in our tests, it missed measured formation enthalpies by 0.05 eV per atom and volumes by 1.5% on average. Its competing phases and elements may have used any of our builds. Put on one zero, their energies agreed within 0.13 meV per atom in nine of ten, but about one magnetic run in fifty ended in another state."}, "notes": ["A learned potential took the relaxation's first steps, and DFT finished it. No distortion of lower symmetry was looked for, except any that an order of spins or orbitals brings, so the crystal may be unstable against one.", "The values with spin–orbit coupling rest on a further run, with no atom moved. All the others leave it out.", "The hull is built from a list of measured and predicted phases of these elements, in the same method. Most of those were relaxed by a learned potential and then loosely by DFT, which in a few left the potential's cell as it was.", "In our tests the cohesive energies of 22 transition metals missed by 0.4 eV per atom on average, and a compound carries its elements' errors in proportion.", "The states at the Fermi level are averaged over about 0.1 eV.", "A label such as W1 counts that element's sites, in the structure's order.", "The formation energy is relative to bcc W, hcp Ru and fcc Ir.", "Our list of phases has no other structure of this formula, so none was compared."], "structure": {"cell": {"a": 4.344, "b": 5.477, "c": 9.481}, "sites": [["W", "2a", 0, 0, 0], ["W", "2b", 0.5, 0, 0.3314], ["Ru", "2a", 0, 0, 0.4983], ["Ru", "4d", 0, 0.2487, 0.2473], ["Ru", "4e", 0.5, 0.2481, 0.0828], ["Ir", "2b", 0.5, 0, 0.8313]], "relaxed_in": "r²SCAN", "before_relaxation": {"source": "a calculated one from the Open Quantum Materials Database", "space_group": "Amm2", "cell": {"a": 4.377, "b": 5.517, "c": 9.541}, "sites": [["W", "2a", 0, 0, 0], ["W", "2b", 0.5, 0, 0.3324], ["Ru", "2a", 0, 0, 0.4991], ["Ru", "4d", 0, 0.2491, 0.2477], ["Ru", "4e", 0.5, 0.2489, 0.0834], ["Ir", "2b", 0.5, 0, 0.8316]]}}, "values": {"formation_energy_eV_per_atom": -0.146, "energy_above_hull_meV_per_atom": 0, "cohesive_energy_eV_per_atom": 6.96, "band_gap_eV": 0.0, "states_at_fermi_level_per_eV_per_atom": 0.72, "unenhanced_sommerfeld_coefficient_mJ_per_K2_per_mol_of_atoms": 1.7, "density_g_per_cm3": 15.68, "volume_Å3_per_atom": 14.1, "magnetic_order": "none", "formation_energy_with_spin_orbit_eV_per_atom": -0.142, "band_gap_with_spin_orbit_eV": 0.0, "states_at_fermi_level_with_spin_orbit_per_eV_per_atom": 0.74, "dimensions_of_bonding": 3, "is_polar": true, "nearest_neighbours_Å": {"Ru–Ru": 2.67, "W–Ru": 2.68, "Ru–Ir": 2.69}, "neighbours": {"W1": "10 Ru at 2.68 to 2.76 Å and 2 Ir at 2.70 Å [anticuboctahedron]", "W2": "10 Ru (6 at 2.69, 2 at 2.72 and 2 at 2.75 Å) and 2 Ir at 2.74 Å [anticuboctahedron]", "Ru1": "4 W (2 at 2.69 and 2 at 2.74 Å) and 8 Ru (4 at 2.70, 2 at 2.73 and 2 at 2.74 Å) [anticuboctahedron]", "Ru2": "6 Ru at 2.67 to 2.75 Å, 4 W (2 at 2.69, 1 at 2.71 and 1 at 2.76 Å) and 2 Ir at 2.69 Å [anticuboctahedron]", "Ru3": "6 Ru at 2.67 to 2.76 Å, 4 W (2 at 2.68, 1 at 2.72 and 1 at 2.75 Å) and 2 Ir at 2.73 and 2.74 Å [anticuboctahedron]", "Ir": "8 Ru (4 at 2.69, 2 at 2.73 and 2 at 2.74 Å) and 4 W (2 at 2.70 and 2 at 2.74 Å) [anticuboctahedron]"}, "shortest_distances_of_other_pairs_Å": {"W–W": 3.82}, "lowest_mixture_of_other_formulas": [{"formula": "WRu3", "space_group": "P6_3/mmc", "share_of_atoms": 0.5, "formation_energy_eV_per_atom": -0.051, "structure_is_from": "the Materials Project"}, {"formula": "WRu2Ir", "space_group": "Cmcm", "share_of_atoms": 0.5, "formation_energy_eV_per_atom": -0.241, "structure_is_by_analogy": true}], "energy_above_that_mixture_meV_per_atom": 0}, "notes_on_the_results": {"notes": ["The relaxed crystal is itself among the listed phases, one from OQMD.", "No lower state came from starting with parallel or opposed spins."]}, "run_times": {"relaxation_and_ground_state": ["The learned potential PET-MAD, first guess at the structure, which DFT may not use (8 atoms): 9 s on 4 vCPUs (AMD EPYC).", "r²SCAN single point, 11 runs (8 atoms): from 12 s (288 k-points, light settings) to 29 s (288 k-points, spin-polarised, light settings) on 4 vCPUs (AMD EPYC), summing to 3.8 min.", "r²SCAN relaxation (8 atoms, 320 k-points, 5 steps): 11 s on 16 vCPUs (AMD EPYC).", "r²SCAN single point with band energies (8 atoms, 441 k-points, bands at 317 k-points): 22 s on 16 vCPUs (AMD EPYC).", "r²SCAN single point with density of states (8 atoms, 189 k-points, 1,512-point k-mesh for the density of states): 33 s on 4 vCPUs (AMD EPYC).", "r²SCAN+SOC single point with density of states (8 atoms, 189 k-points, 1,512-point k-mesh for the density of states): 35 s on 16 vCPUs (AMD EPYC).", "Together these used 36 vCPU-minutes."]}}